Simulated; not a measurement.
{"formula": "RbCu2ZrCl8", "space_group": "P-1", "property": "electric field gradients and quadrupole couplings", "method": {"name": "r²SCAN+U+rVV10 (U = 3 eV on Cu)", "program": "dft", "known_error": "In our tests on 74 crystals, none a known magnet or with a U, 83 quadrupole couplings lay typically 10% from the measured ones, but small ones can be far off, and in four salts with nearly degenerate d orbitals Fe's Mössbauer splittings were mostly 1.6 to 3 times too large."}, "notes": ["The gradients are for atoms at rest. Vzz is the tensor's principal value of largest size. A coupling is the size of eQVzz/h, for the isotope's tabulated quadrupole moment Q (Stone, IAEA, INDC(NDS)-0833, 2021). A site's number counts its element's sites in the structure's order.", "The gradients are those of the magnetic state, whose order, uneven filling of the orbitals or slight distortion can give a site a gradient or an asymmetry that the structure's symmetry forbids. Where it makes a site's atoms differ, the largest is given. An NQR line leaves out the hyperfine field of that order, which would split it.", "The remaining notes are on the crystal's structure and ground state.", "In our tests on five chlorides and bromides, the gap in r²SCAN with a U was up to 1.5 eV too narrow.", "r²SCAN+U+rVV10 can choose the wrong magnetic order, or give one to a crystal that really has none."], "caution": "Some of these results are doubtful; see the notes after them.", "values": {"sites": {"Rb": {"Vzz_1e21_V_per_m2": -3.94, "asymmetry": 0.3, "isotope": "87Rb", "quadrupole_coupling_size_MHz": 12.7, "highest_NQR_line_MHz": 6.46}, "Cu": {"Vzz_1e21_V_per_m2": -6.79, "asymmetry": 0.38, "Vzz_axis": "at 80° to its shortest bond (to Cl)", "isotope": "63Cu", "quadrupole_coupling_size_MHz": 36.1, "highest_NQR_line_MHz": 18.5}, "Zr": {"Vzz_1e21_V_per_m2": -7.96, "asymmetry": 0.25, "isotope": "91Zr", "quadrupole_coupling_size_MHz": 33.9, "highest_NQR_line_MHz": 10.0}, "Cl1": {"Vzz_1e21_V_per_m2": 7.04, "asymmetry": 0.73, "isotope": "35Cl", "quadrupole_coupling_size_MHz": 13.9, "highest_NQR_line_MHz": 7.54}, "Cl2": {"Vzz_1e21_V_per_m2": 3.93, "asymmetry": 0.08, "isotope": "35Cl", "quadrupole_coupling_size_MHz": 7.77, "highest_NQR_line_MHz": 3.89}, "Cl3": {"Vzz_1e21_V_per_m2": -8.87, "asymmetry": 0.85, "isotope": "35Cl", "quadrupole_coupling_size_MHz": 17.5, "highest_NQR_line_MHz": 9.76}, "Cl4": {"Vzz_1e21_V_per_m2": -10.6, "asymmetry": 0.98, "isotope": "35Cl", "quadrupole_coupling_size_MHz": 20.9, "highest_NQR_line_MHz": 12.0}}}, "structure": {"cell": {"a": 6.098, "b": 6.56, "c": 8.318, "alpha": 75.39, "beta": 79.84, "gamma": 85.08}, "sites": [["Rb", "1a", 0, 0, 0], ["Cu", "2i", 0.4821, 0.5229, 0.818], ["Zr", "1g", 0, 0.5, 0.5], ["Cl", "2i", 0.0906, 0.5255, 0.7779], ["Cl", "2i", 0.1674, 0.834, 0.3621], ["Cl", "2i", 0.363, 0.303, 0.4429], ["Cl", "2i", 0.4821, 0.2387, 0.0298]], "relaxed_in": "r²SCAN+U+rVV10 (U = 3 eV on Cu)", "starting_structure": "a calculated one from the Alexandria database"}, "ground_state": {"method": "r²SCAN+U+rVV10", "program": "dft", "energy_above_hull_meV_per_atom": 48, "magnetic_order": "antiferromagnetic"}, "notes_on_the_results": {"notes": ["By Löwdin's projections, Cu's d orbitals hold 9.65 electrons, and dxy + dx²−y² − (dxz + dyz)/2 − dz² is −0.29, with z along the axis of Vzz. These counts move charge from anions to cations, so they compare only between sites with like neighbours, and to about 0.03 electron. A positive imbalance makes Vzz more positive, but uneven p orbitals, which aren't counted, often outweigh it.", "Where the asymmetry is near 1, Vzz's sign and axis say little.", "The remaining notes are on the crystal's structure and ground state.", "The electrons with a U may settle in several states, and this is the lowest that a search found in this cell."]}, "run_times": {"this_property": ["r²SCAN+U+rVV10 single point with electric field gradients (24 atoms, 60 k-points, spin-polarised): 34 s on 16 vCPUs (Intel Xeon).", "r²SCAN+U+rVV10 single point (24 atoms, 60 k-points, spin-polarised): 69 s on 16 vCPUs (Intel Xeon).", "Together these used 27 vCPU-minutes."]}}